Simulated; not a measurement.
{"material": "amorphous Ga₆₂Al₃₈ oxide", "family": "amorphous oxide semiconductors", "design": {"base": "Ga", "second": "Al", "second_percent": 38, "third": null, "third_percent": 0, "fourth": null, "fourth_percent": 0}, "nominal_atomic_percent": {"Al": 15.2, "Ga": 24.8, "O": 60.0}, "method": "One cell of this glass, which learned potentials quenched from the melt and DFT then relaxed. One cell's values scatter about the glass's. Springs kept the hot anions from pairing. So fast a quench leaves more disorder than a real glass has, and the composition may really crystallise or unmix. VASP then calculated the cells in r²SCAN+rVV10 at one k-point, without spin. A cell counts as relaxed if no force is over 0.15 eV/Å. A learned potential proposes how the ions follow a strain or a field, and directions in which it slides are pinned. That can leave one cell's modulus a fifth too high. The moduli are Voigt's averages, an upper bound. Neighbours are counted within 1.32 times the cation's usual distance to its three nearest anions, and their means are over the cations. The mean bond length averages each kind of bond's median. The formation energy is from the elements' crystals and molecules, whose runs had their own cutoff and k-meshes, with no correction. The electrons' responses are plain r²SCAN's. The spectrum is of independent electrons on a finer mesh, with the empty bands raised by HSE06's shift. Tauc's line is fitted where α is 30,000 to 200,000 per cm, and no gap is given where it ends well below the cells' lowest transitions. The index is at 633 nm, from ε∞ in a finite field, with that spectrum's dispersion.", "check_against_measurements": {"summary": "Against measurements on dense films and bulk glasses of oxides and oxynitrides, this method's mean error, and its root-mean-square error in a change, were: density 1% low and 5% (45 cases); Young's modulus 18% low and 21% (29 cases); index 1% high and 3% (34 cases); dielectric constant κ 3% low and 37% (76 cases); Tauc gap 13% low and 23% (31 cases, and 1 with no value). Over amorphous materials of all sorts, they were 1% high and 2% for 50 bond lengths, and 1% high and 13% for 53 coordination numbers. No formation energy or thermal conductivity was compared.", "properties": {"density": {"bar": "met", "least_change_taken_as_resolved": "12%"}, "Young's modulus": {"bar": "missed, with an error in a change of 21% (23% among films), against a bar of 11% and 64% for predicting no change", "least_change_taken_as_resolved": "26%"}, "refractive index": {"bar": "missed, with an error in a change of 4.1% among films, against a bar of 3.5% and 19% for predicting no change", "least_change_taken_as_resolved": "7%"}, "dielectric constant κ": {"bar": "missed, with an error in a change of 37% (45% among films), against a bar of 15% and 90% for predicting no change", "least_change_taken_as_resolved": "57%"}, "mean bond length": {"bar": "missed, with an error in a change of 2.7% among films, against a bar of 2% and 22% for predicting no change", "least_change_taken_as_resolved": "4%"}, "mean coordination number": {"bar": "missed, with an error in a change of 13% (15% among films), against a bar of 10% and 69% for predicting no change", "least_change_taken_as_resolved": "17%"}}}, "atoms_in_the_cell": {"Al": 15, "Ga": 25, "O": 60}, "density_g_per_cm3": 4.544, "youngs_modulus_gpa": 137.713, "mean_coordination": 4.6, "mean_bond_length_angstrom": 1.869, "formation_energy_ev_per_atom": -2.456, "static_dielectric_constant": 11.064, "refractive_index": 1.81, "bulk_modulus_gpa": 120.55, "shear_modulus_gpa": 52.578, "electronic_dielectric_constant": 3.201, "hse06_gap_between_levels_at_gamma_ev": 4.128, "failures": [], "structure_from_the_learned_potential": {"cubic_cell_side_angstrom": 10.444, "positions_angstrom": {"Al": [[3.29, 4.36, 6.531], [5.612, 2.23, 6.829], [1.341, 6.027, 4.985], [7.246, 4.964, 2.19], [1.45, 0.775, 0.059], [10.207, 0.199, 7.666], [3.966, 7.342, 5.642], [5.94, 5.922, 7.651], [7.959, 1.284, 5.696], [7.437, 4.353, 4.966], [2.782, 1.497, 7.865], [8.571, 9.334, 3.684], [9.548, 5.633, 3.702], [2.717, 1.089, 2.833], [4.196, 0.035, 5.425]], "Ga": [[9.526, 7.836, 6.308], [1.915, 6.013, 1.883], [9.688, 6.106, 0.591], [7.898, 8.046, 8.939], [4.919, 8.997, 8.181], [3.468, 3.808, 1.715], [5.887, 4.0, 9.696], [4.735, 6.87, 2.491], [1.04, 0.039, 5.246], [5.109, 2.735, 4.085], [5.542, 10.273, 2.465], [7.043, 0.713, 8.571], [3.28, 8.732, 0.616], [8.978, 5.083, 8.288], [6.894, 7.122, 4.869], [10.434, 3.094, 5.791], [9.013, 10.312, 10.254], [7.648, 2.219, 0.987], [1.205, 3.995, 8.726], [7.516, 7.932, 1.45], [10.028, 1.17, 2.982], [0.169, 3.316, 0.86], [4.634, 1.271, 0.024], [3.331, 6.377, 9.39], [0.245, 8.8, 1.965]], "O": [[2.76, 3.261, 7.846], [9.526, 10.28, 1.583], [9.218, 4.049, 4.71], [5.487, 10.376, 9.254], [4.137, 1.104, 6.811], [9.088, 5.088, 2.012], [8.427, 0.666, 4.106], [8.196, 1.503, 9.804], [10.098, 6.486, 5.27], [5.29, 0.792, 4.196], [8.199, 6.837, 10.381], [0.229, 10.443, 9.41], [6.828, 5.695, 6.081], [7.19, 4.832, 8.445], [3.221, 6.818, 0.79], [1.781, 4.471, 5.647], [9.066, 6.964, 7.874], [9.984, 4.676, 9.906], [3.659, 5.375, 2.742], [4.614, 3.393, 5.787], [4.579, 8.636, 1.93], [6.441, 3.832, 3.44], [0.648, 7.169, 1.033], [6.658, 0.654, 6.753], [9.268, 2.492, 1.848], [6.344, 6.44, 1.73], [1.713, 9.569, 0.998], [2.741, 0.087, 4.37], [4.373, 8.948, 6.357], [3.59, 8.276, 9.227], [4.407, 3.159, 0.296], [7.013, 3.922, 0.735], [0.86, 5.706, 3.33], [8.084, 8.462, 5.242], [1.889, 5.686, 8.635], [0.112, 9.666, 3.724], [7.04, 2.822, 5.779], [5.159, 7.294, 4.327], [2.984, 0.872, 9.526], [0.104, 9.324, 6.468], [9.39, 1.515, 6.682], [7.744, 5.855, 3.825], [3.867, 0.494, 1.609], [4.928, 5.488, 9.137], [6.209, 1.167, 1.303], [8.512, 9.805, 8.27], [5.82, 2.46, 8.591], [1.737, 4.298, 1.166], [7.549, 9.162, 0.044], [0.913, 2.469, 9.844], [6.268, 7.692, 8.037], [6.959, 9.142, 2.857], [1.29, 1.501, 1.832], [9.085, 7.866, 2.612], [10.24, 4.021, 7.433], [3.513, 2.658, 3.155], [1.407, 0.843, 7.031], [4.232, 5.956, 6.735], [0.583, 1.787, 4.514], [2.392, 7.357, 5.045]]}}, "structure_relaxed_by_dft": {"cubic_cell_side_angstrom": 10.434, "positions_angstrom": {"Al": [[3.291, 4.357, 6.53], [5.604, 2.223, 6.812], [1.342, 6.013, 4.972], [7.239, 4.962, 2.186], [1.449, 0.767, 0.052], [10.198, 0.202, 7.664], [3.952, 7.336, 5.626], [5.926, 5.919, 7.642], [7.945, 1.277, 5.684], [7.432, 4.355, 4.961], [2.784, 1.506, 7.862], [8.572, 9.321, 3.695], [9.534, 5.641, 3.692], [2.705, 1.09, 2.829], [4.194, 0.032, 5.415]], "Ga": [[9.526, 7.827, 6.314], [1.92, 6.004, 1.883], [9.688, 6.09, 0.588], [7.881, 8.037, 8.932], [4.908, 8.999, 8.162], [3.472, 3.802, 1.715], [5.88, 3.997, 9.682], [4.726, 6.864, 2.484], [1.046, 0.039, 5.253], [5.111, 2.734, 4.083], [5.544, 10.262, 2.47], [7.04, 0.723, 8.554], [3.287, 8.745, 0.61], [8.967, 5.069, 8.279], [6.886, 7.128, 4.866], [0.0, 3.097, 5.776], [8.996, 10.3, 10.244], [7.645, 2.224, 0.992], [1.201, 3.993, 8.73], [7.51, 7.923, 1.46], [10.013, 1.163, 2.988], [0.186, 3.291, 0.87], [4.636, 1.263, 0.022], [3.316, 6.383, 9.377], [0.247, 8.787, 1.967]], "O": [[2.777, 3.27, 7.854], [9.507, 10.266, 1.589], [9.207, 4.053, 4.701], [5.488, 10.365, 9.25], [4.127, 1.103, 6.798], [9.075, 5.081, 2.011], [8.414, 0.665, 4.099], [8.2, 1.518, 9.794], [10.094, 6.481, 5.257], [5.293, 0.785, 4.196], [8.201, 6.837, 10.374], [0.228, 10.423, 9.403], [6.813, 5.684, 6.076], [7.172, 4.827, 8.437], [3.237, 6.82, 0.797], [1.785, 4.46, 5.639], [9.058, 6.948, 7.872], [9.976, 4.652, 9.896], [3.654, 5.363, 2.757], [4.607, 3.394, 5.787], [4.586, 8.639, 1.934], [6.441, 3.833, 3.431], [0.658, 7.164, 1.032], [6.643, 0.643, 6.731], [9.257, 2.493, 1.863], [6.335, 6.43, 1.72], [1.711, 9.569, 1.008], [2.743, 0.089, 4.361], [4.362, 8.938, 6.338], [3.573, 8.28, 9.207], [4.414, 3.152, 0.293], [7.01, 3.927, 0.733], [0.856, 5.676, 3.323], [8.085, 8.464, 5.255], [1.857, 5.701, 8.637], [0.109, 9.658, 3.73], [7.027, 2.814, 5.756], [5.146, 7.287, 4.321], [2.983, 0.865, 9.513], [0.121, 9.312, 6.479], [9.37, 1.5, 6.674], [7.733, 5.856, 3.822], [3.858, 0.499, 1.61], [4.91, 5.486, 9.122], [6.213, 1.158, 1.305], [8.502, 9.794, 8.257], [5.823, 2.454, 8.569], [1.749, 4.296, 1.138], [7.52, 9.159, 0.054], [0.91, 2.446, 9.825], [6.254, 7.685, 8.019], [6.96, 9.122, 2.88], [1.285, 1.511, 1.821], [9.085, 7.845, 2.63], [10.231, 4.005, 7.423], [3.507, 2.65, 3.157], [1.402, 0.866, 7.029], [4.213, 5.955, 6.726], [0.593, 1.787, 4.502], [2.385, 7.352, 5.01]]}}, "run_times": ["melt and quench on the learned potential PET-MAD-S 1.6 (with VASP's single points, to correct its pressure), 6 runs (100 atoms): 1,541 to 3,736 s each on 16 vCPUs (AMD EPYC, Intel Xeon).", "r²SCAN+rVV10 relaxation in VASP, 6 runs (100 atoms): 442 to 1,006 s each on 16 vCPUs (AMD EPYC, Intel Xeon).", "r²SCAN response to a field in VASP, 4 runs (100 atoms): 1,705 to 2,541 s each on 16 vCPUs (AMD EPYC).", "r²SCAN+rVV10 force constants in VASP, 4 runs (100 atoms): 1,081 to 2,456 s each on 16 vCPUs (AMD EPYC).", "r²SCAN+rVV10 elastic constants in VASP, 6 runs (100 atoms): 1,301 to 1,874 s each on 16 vCPUs (AMD EPYC, Intel Xeon).", "HSE06 levels in VASP, 4 runs (100 atoms): 191 to 331 s each on 16 vCPUs (AMD EPYC).", "r²SCAN optical spectrum in VASP, 4 runs (100 atoms): 1,053 to 2,249 s each on 16 vCPUs (AMD EPYC, Intel Xeon)."]}